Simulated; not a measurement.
{"formula": "Sr4Rh2Zn3", "space_group": "C2/m", "property": "optical response and colour of a metal", "method": {"name": "r²SCAN", "program": "dft", "known_error": "In our tests on 21 metals, its reflectance near 633 nm missed the measured one by 4 percentage points in the median, but by 19 to 28 in copper, TiN and AuAl₂, and in an earlier test by 38 in VN."}, "notes": ["The spectrum is that of independent particles, without local fields or spin–orbit coupling. The free electrons' damping isn't calculated, but taken as 0.1 eV. The transitions between bands are smeared by 0.1 eV, and their lifetimes, which would smooth peaks and dips, are left out.", "A reflectance is a flat surface's at normal incidence, and the colour is that of its mirror reflection in daylight. They and ε are means over polarisations. The film is free-standing and has that mean ε, and the sunlight is AM1.5G. The sphere is far smaller than the wavelength, and a value for a range is a mean over photon energy.", "The lowest plasmon is taken as the first energy at which ε₁ rises through zero with an ε₂ under 2, or under 5 if that zero is sharp. The strongest peak of energy loss can lie far higher."], "structure": {"cell": {"a": 16.585, "b": 4.107, "c": 7.562, "beta": 110.09}, "sites": [["Sr", "4i", 0.2304, 0, 0.1897], ["Sr", "4i", 0.4285, 0, 0.6302], ["Rh", "4i", 0.4125, 0, 0.0477], ["Zn", "2a", 0, 0, 0], ["Zn", "4i", 0.0968, 0, 0.7649]], "relaxed_in": "r²SCAN", "starting_structure": "a calculated one from the Alexandria database"}, "values": {"unscreened_plasma_energy_of_free_electrons_eV": 3.0, "least_unscreened_plasma_energy_over_polarisations_eV": 2.45, "polarisation_of_plasmon_and_onset": "in the direction in which the crystal conducts best", "lowest_plasmon_eV": 6.05, "interband_onset_eV": null, "reflectance_percent": {"450 nm": 44, "550 nm": 48, "633 nm": 49, "650 nm": 50}, "permittivity_at_633_nm": {"ε1": -2.9, "ε2": 9.7}, "interband_ε2": {"0.5 eV": 66, "0.75 eV": 36, "1 eV": 25, "1.25 eV": 21, "1.5 eV": 13, "2 eV": 9.5, "3 eV": 6.9, "5 eV": 3.7}, "plasmonic_quality_−ε1/ε2_at_633_nm": 0.29, "colour_CIELAB": {"L*": 74, "a*": -1, "b*": 4, "C*": 4}, "sunlight_absorbed_by_an_opaque_piece_percent": 44, "daylight_through_a_10_nm_film_percent": 42, "width_of_hyperbolic_range_eV": 0.0, "absorption_of_a_small_sphere_in_water_um2_per_um3": {"400 to 700 nm": 27, "700 to 1350 nm": 8.9}, "mean_interband_ε2_from_800_to_2500_nm": 30}, "ground_state": {"method": "r²SCAN", "program": "dft", "energy_above_hull_meV_per_atom": 36, "magnetic_order": "none"}, "notes_on_the_results": {"notes": ["The free electrons' plasma energy is 3.00 eV (3.3 along b, 3.1 at 7° from c and 2.5 nearly perpendicular to the bc plane). The plasmon is given for light polarised in the direction in which the crystal conducts best. With the transitions between bands, the lowest plasmon lies at 6.05 eV, where that polarisation's ε₁ rises through zero and ε₂, with the free electrons' part, is 2.0.", "For light polarised in the direction in which the crystal conducts best, the ε₂ of the transitions between bands is already over 1 at 0.3 eV, the lowest energy that is looked at, so no onset is given. A clear window, in which it stays under 1 just above the plasmon, is looked for only where the plasmon lies under 5 eV.", "At 633 nm, by axis, ε is −8.0 + 11i along b, −2.4 + 9.7i at 22° from a and 1.9 + 8.9i at 43° from c. Depending on the polarisation, the reflectance runs from 37 to 63%, a contrast of 26 points.", "The absorption of a small sphere of it in water has no strong, clear peak between 0.5 and 5 eV, but rises to 93 μm² per μm³ by 5 eV. The sphere's plasmon needs ε₁ near −3.5 and a small ε₂.", "From 1.65 eV to 3.55 eV, ε₁ is negative for one polarisation and positive for another, and that is the widest of several such stretches. But to count as hyperbolic it has to be larger in size than ε₂ in both, and no such range is 0.05 eV wide. Within that stretch it comes nearest at 3.20 eV, where ε is −4.4 + 6.2i along b and 3.1 + 7.3i at 42° from c."]}, "run_times": {"this_property": ["r²SCAN single point with independent-particle optics (9 atoms, 288 k-points, 153 bands, k·p interpolation between the k-points): 45 s on 16 vCPUs (AMD EPYC)."]}}